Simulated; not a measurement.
{"formula": "ZrAg2Au", "space_group": "I-4m2", "property": "electric field gradients and quadrupole couplings", "method": {"name": "r²SCAN", "program": "dft", "known_error": "These runs use's own PAW data, which differ from the ground state's."}, "notes": ["The gradients are for atoms at rest. Vzz is the tensor's principal value of largest size. A coupling is the size of eQVzz/h, for the isotope's tabulated quadrupole moment Q (Stone, IAEA, INDC(NDS)-0833, 2021). A site's number counts its element's sites in the structure's order.", "Spin–orbit coupling is left out, which can move the gradients at and beside Au. In our tests it moved some heavy elements' by next to nothing, and Bi's in Bi₂Se₃ by over half."], "caution": "Some of these results are doubtful; see the notes after them.", "structure": {"cell": {"a": 4.434, "c": 7.458}, "sites": [["Zr", "2a", 0, 0, 0], ["Ag", "2b", 0, 0, 0.5], ["Ag", "2c", 0, 0.5, 0.25], ["Au", "2d", 0, 0.5, 0.75]], "relaxed_in": "r²SCAN", "starting_structure": "a calculated one from the Alexandria database"}, "values": {"sites": {"Zr": {"Vzz_1e21_V_per_m2": 3.51, "asymmetry": 0.0, "isotope": "91Zr", "quadrupole_coupling_size_MHz": 14.9, "highest_NQR_line_MHz": 4.48}, "Ag1": {"Vzz_1e21_V_per_m2": 0.25, "asymmetry": 0.0}, "Ag2": {"Vzz_1e21_V_per_m2": -1.83, "asymmetry": 0.0}, "Au": {"Vzz_1e21_V_per_m2": -10.2, "asymmetry": 0.0, "Vzz_axis": "along c", "isotope": "197Au", "quadrupole_coupling_size_MHz": 135, "highest_NQR_line_MHz": 67.5}}}, "ground_state": {"method": "r²SCAN", "program": "dft", "energy_above_hull_meV_per_atom": 82, "magnetic_order": "none"}, "notes_on_the_results": {"notes": ["By Löwdin's projections in the DFT code, Au's d orbitals hold 9.59 electrons, and dxy + dx²−y² − (dxz + dyz)/2 − dz² is +0.01, with z along the axis of Vzz. These counts move charge from anions to cations, so they compare only between sites with like neighbours, and to about 0.03 electron. A positive imbalance makes Vzz more positive, but uneven p orbitals, which aren't counted, often outweigh it.", "The gradient at Au is less sure than the known error says. Those of linear gold(I) were 11 to 38% too small, and those of square-planar gold(III) up to 1.9 mm/s off, most of all where the measured one is near zero.", "At Zr, Ag1 and Ag2, a coarser mesh of k-points may change the gradient by up to a quarter, or by 0.04 × 10²¹ V/m² where it is small."]}, "run_times": {"this_property": ["r²SCAN single point with electric field gradients (4 atoms, 25×25×25 k-mesh): 80 s on 4 vCPUs (Intel Xeon).", "r²SCAN single point with electric field gradients on a coarser k-mesh as a check (4 atoms, 5,488 k-points): 82 s on 4 vCPUs (Intel Xeon).", "r²SCAN single point (4 atoms, 15×15×15 k-mesh): 21 s on 4 vCPUs (AMD EPYC).", "Together these used 12 vCPU-minutes."]}}